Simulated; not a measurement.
{"formula": "KBiP2S6", "space_group": "P2_1", "property": "elastic stiffness", "method": {"name": "r²SCAN, from the stresses under strains of about 1% with the atoms relaxed, at 0 K", "program": "dft", "known_error": "In our tests of r²SCAN on semiconductors and insulators without moments, the bulk modulus was typically 6% from the measured one (167 crystals), and the shear modulus 4%, mostly too high (57)."}, "notes": ["The constants are the independent ones, in Voigt's notation, with x along a and y in the plane of a and b.", "The first three moduli are a polycrystal's, as Hill's means of Reuss's and Voigt's bounds, and they give the sound speeds and the Debye temperature. The hydrostatic bulk modulus is a single crystal's, in the limit of zero pressure. The minimum conductivity is Cahill's estimate of what vibrations alone would carry in the same solid fully disordered, at high temperature, and isn't the crystal's.", "An elastically stable crystal can still have unstable vibrations.", "The values leave out spin–orbit coupling.", "The remaining notes are on the crystal's structure and ground state.", "Without spin–orbit coupling, the gap in r²SCAN of a compound of Pb, Bi or Po can be far wider than the real one, as it is in PbTe and Bi₂Te₃.", "With spin–orbit coupling a gap in r²SCAN is usually too narrow, so it needn't be nearer the real one than the gap without."], "structure": {"cell": {"a": 6.689, "b": 7.558, "c": 9.932, "beta": 92.1}, "sites": [["K", "2a", 0.1976, 0, 0.0026], ["Bi", "2a", 0.2929, 0.7396, 0.4847], ["P", "2a", 0.1873, 0.2886, 0.328], ["P", "2a", 0.2982, 0.511, 0.201], ["S", "2a", 0.0738, 0.7029, 0.7523], ["S", "2a", 0.0905, 0.702, 0.2289], ["S", "2a", 0.155, 0.4019, 0.5153], ["S", "2a", 0.3272, 0.4268, 0.0154], ["S", "2a", 0.4071, 0.0998, 0.3288], ["S", "2a", 0.4489, 0.0887, 0.6903]], "relaxed_in": "r²SCAN", "starting_structure": "a measured one from the Crystallography Open Database"}, "values": {"bulk_modulus_GPa": 15.9, "shear_modulus_GPa": 9.3, "young_modulus_GPa": 23.3, "poisson_ratio": 0.26, "elastically_stable": true, "elastic_constants_GPa": {"C11": 34.7, "C12": 9.1, "C13": 12.4, "C22": 18.5, "C23": 12.7, "C33": 27.2, "C44": 14.6, "C55": 10.7, "C66": 10.1, "C15": 0.4, "C25": 0.4, "C35": 4.7, "C46": 1.6}, "density_g_per_cm3": 3.33, "hydrostatic_bulk_modulus_GPa": 15.3, "bulk_modulus_bounds_GPa": [15.3, 16.5], "shear_modulus_bounds_GPa": [8.4, 10.2], "universal_anisotropy_index": 1.1, "bulk_over_shear_modulus": 1.71, "young_moduli_along_x_y_z_GPa": [28.0, 11.9, 15.4], "linear_compressibilities_along_x_y_z_per_TPa": [14.0, 37.6, 14.3], "longitudinal_sound_speed_km_per_s": 2.92, "transverse_sound_speed_km_per_s": 1.67, "mean_sound_speed_km_per_s": 1.86, "debye_temperature_K": 189, "minimum_lattice_thermal_conductivity_W_per_m_K": 0.41}, "ground_state": {"method": "r²SCAN", "program": "dft", "energy_above_hull_meV_per_atom": 0, "magnetic_order": "none"}, "run_times": {"this_property": ["r²SCAN relaxation in a fixed cell for the elastic constants, 9 runs (20 atoms, 36 k-points): from 21 s (4 steps) to 49 s (9 steps) on 16 vCPUs (AMD EPYC), summing to 5.9 min."]}}